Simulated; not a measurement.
{"formula": "Ru2Al9", "space_group": "P2_1/c", "property": "electric field gradients and quadrupole couplings", "method": {"name": "r²SCAN", "program": "dft", "known_error": "In our tests on 74 crystals, 83 quadrupole couplings of various elements lay typically 10% from the measured ones, and within 25% four times in five, though small ones can be far off."}, "notes": ["The gradients are for atoms at rest. Vzz is the tensor's principal value of largest size. A coupling is the size of eQVzz/h, for the isotope's tabulated quadrupole moment Q (Stone, IAEA, INDC(NDS)-0833, 2021). A site's number counts its element's sites in the structure's order."], "caution": "Some of these results are doubtful; see the notes after them.", "values": {"sites": {"Ru": {"Vzz_1e21_V_per_m2": -2.13, "asymmetry": 0.42, "isotope": "101Ru", "quadrupole_coupling_size_MHz": 23.6, "highest_NQR_line_MHz": 6.87}, "Al1": {"Vzz_1e21_V_per_m2": -6.17, "asymmetry": 0.43, "Vzz_axis": "towards a neighbouring Ru", "isotope": "27Al", "quadrupole_coupling_size_MHz": 21.9, "highest_NQR_line_MHz": 6.35}, "Al2": {"Vzz_1e21_V_per_m2": -4.35, "asymmetry": 0.52, "Vzz_axis": "at 12° to its shortest bond (to Ru)", "isotope": "27Al", "quadrupole_coupling_size_MHz": 15.4, "highest_NQR_line_MHz": 4.41}, "Al3": {"Vzz_1e21_V_per_m2": -4.36, "asymmetry": 0.29, "Vzz_axis": "at 28° to its shortest bond (to Ru)", "isotope": "27Al", "quadrupole_coupling_size_MHz": 15.4, "highest_NQR_line_MHz": 4.56}, "Al4": {"Vzz_1e21_V_per_m2": -2.66, "asymmetry": 0.95, "Vzz_axis": "at 33° to its shortest bond (to Ru)", "isotope": "27Al", "quadrupole_coupling_size_MHz": 9.44, "highest_NQR_line_MHz": 2.52}, "Al5": {"Vzz_1e21_V_per_m2": -4.74, "asymmetry": 0.28, "Vzz_axis": "at 19° to its shortest bond (to Ru)", "isotope": "27Al", "quadrupole_coupling_size_MHz": 16.8, "highest_NQR_line_MHz": 4.96}}}, "structure": {"cell": {"a": 6.313, "b": 6.485, "c": 8.745, "beta": 95.98}, "sites": [["Ru", "4e", 0.2626, 0.1229, 0.8323], ["Al", "2a", 0, 0, 0], ["Al", "4e", 0.0912, 0.7013, 0.2219], ["Al", "4e", 0.227, 0.1142, 0.5425], ["Al", "4e", 0.3868, 0.6903, 0.4953], ["Al", "4e", 0.407, 0.0317, 0.2684]], "relaxed_in": "r²SCAN", "starting_structure": "a guess, made by putting other elements into another crystal's structure, and relaxing or resizing it with learned potentials"}, "ground_state": {"method": "r²SCAN", "program": "dft", "energy_above_hull_meV_per_atom": 60, "magnetic_order": "none"}, "notes_on_the_results": {"notes": ["By Löwdin's projections, Al1's p orbital along the axis of Vzz holds 0.83 electrons, and the two across it 0.59 each on average; Al3's p orbital along the axis of Vzz holds 0.81 electrons, and the two across it 0.64 each on average; Al5's p orbital along the axis of Vzz holds 0.79 electrons, and the two across it 0.58 each on average. These counts move charge from anions to cations, so they compare only between sites with like neighbours, and to about 0.03 electron. In our tests such counts followed large changes of a gradient, but not always those of about 10%.", "At Ru, a coarser mesh of k-points may change the gradient by up to a quarter, or by 0.04 × 10²¹ V/m² where it is small.", "Where the asymmetry is near 1, Vzz's sign and axis say little."]}, "run_times": {"this_property": ["r²SCAN single point with electric field gradients, 2 runs (22 atoms): 12 s (280 k-points) and 19 s (540 k-points) on 16 vCPUs (AMD EPYC).", "r²SCAN single point (22 atoms, 280 k-points): 19 s on 16 vCPUs (AMD EPYC).", "Together these used 13 vCPU-minutes."]}}